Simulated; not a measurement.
{"property": "core-level binding energies and their shifts (XPS)", "surface": "β-Si₃N₄(0001) with 6.0 NH₂ and 6.0 NH per nm²", "species": "N (nitrogen atom), after a reaction on the surface. It has become NH (with H from the slab, bonded to the surface's N). Within the slab 1 N–H bond opened.", "structure_from": "r²SCAN+rVV10 in our DFT code relaxed it, after a search with a learned potential. That search was for the whole adsorbate and met this product on the way, so other products may lie lower, and the barrier to it wasn't calculated. In that functional it lies at -2.68 eV from the clean slab and the free adsorbate.", "series": ["Core levels of the products of the adsorption of single atoms on β-Si₃N₄(0001) with 6.0 NH₂ and 6.0 NH per nm², changing the element", "Core levels of the products of the adsorption of NHx on β-Si₃N₄(0001) with 6.0 NH₂ and 6.0 NH per nm², changing the number of H", "Core levels of the products of the adsorption of N on NHx-ended nitrides, changing the nitride", "Core levels of the products of the adsorption of N on NHx-ended silicon nitride, changing its form and face", "Core levels of the products of the adsorption of N on the metals, nitrides and oxides that meet in selective deposition, changing the surface", "Core levels of the products of the adsorption of N on β-Si₃N₄(0001), changing how the surface is ended"], "slab": "The slab was cut from the bulk crystal, with five atomic planes. Its lowest layers are held at the bulk's places, and their cut bonds are capped with H. Its top was annealed with the learned potential PET-MAD-S 1.6, and r²SCAN+rVV10 then chose among several forms. Here its cell has 45 Si, 70 N and 45 H in all, on 1.50 nm², which makes 0.67 of the added species per nm². The crystal's own narrow channels run straight through the slab, to its held back.", "definition": "A binding energy is the energy that takes one electron out of that atom's core shell, with the other electrons relaxed and the nuclei held, as in the main line of an X-ray photoelectron spectrum (XPS). It counts from the clean face's vacuum level, with the substrate's own lines held where they are on the clean face, as spectra are aligned in practice. A measured spectrum counts from the sample's Fermi level, and so lies several eV lower, so it's the distances between the lines here, the substrate's included, that compare with one. A shift is this line less the other, so that a positive one is a higher binding energy. Its initial-state part is the change in the depth of the shell's Kohn–Sham level without a hole, and its final-state part is the rest, which is negative where the hole is better screened. Satellites, multiplets and vibrations are left out.", "method": "Plane-wave PAW DFT in VASP 6.6.1, in r²SCAN, HSE06 and PBEsol, all on that one structure, with a cutoff of 450 eV, real-space projectors, Gaussian smearing of 0.05 eV, the Γ point, and the Coulomb kernel cut off across the vacuum. The PAW files are Si_GW, N_GW and H. Each energy is the difference of two self-consistent total energies, with and without the hole (ΔSCF). The hole is spherical and has no spin, and the rest of the core is frozen. The runs are spin-polarised, with the total moment held at 1 μB. The electron leaves the slab. Our own classical correction turns the thin slab, with a hole in every cell, into a thick solid with one hole. It treats the hole as a charge in a layered dielectric (after Komsa and Pasquarello, Phys. Rev. Lett. 110, 095505, 2013), whose permittivity is the slab's own answer to a field in r²SCAN. With a hole the bands' fillings are held, with few or no empty bands, so VASP's warnings of too few bands and of their order are expected. The energy is minimised until a step gains under 3 meV, or for at most 21 steps (twice, if those still gain over 30), in PBEsol from the ground state's orbitals, and then in each other functional from the last one's. That aims at the state which grows out of the ground state, though where the hole pulls an empty level down, electrons can drift into it. Charges are Bader's, from critic2, and count the hole's own. They're only a rough guide to a shift, since a hole makes its atom's basin swell, and the border between two atoms of one element moves easily. So a species' gain of Bader electrons overstates what the hole draws from the slab, most of all where its atom is bonded to the surface. A bond here is a distance within about 0.4 Å of the sum of two covalent radii.", "scale": "The calculation gives only differences, so each functional is made to match one measured line of each element, which no shift depends on: N 1s at 405.52 eV in NH3 gas (as given by Jana and Herbert, 2023); Si 2p3/2 at 107.1 eV in SiH4 gas (our estimate from the 107.3 eV that Ozaki et al., 2016 give for Si 2p, which we take for the doublet's centre).", "known_errors": "Our lab check was on OH, water and small molecules on oxides, half of them on TiO₂. r²SCAN missed 14 measured shifts between two lines of one element in one sample by 0.30 eV on average, or 11% of their mean size (HSE06 by 0.31 eV and PBEsol by 0.29 eV), and by 1.1 at most, and had the right sign in 14 of the 14 of 0.2 eV or more. It missed 4 distances between lines of unlike elements by 0.34 eV on average, or 0.16% (HSE06 by 0.26 eV and PBEsol by 0.53 eV), and by 0.5 at most. That met our own marks. It had no case like this one, with such a species on this sort of substrate, so these values' errors may be larger. On the molecules by which we chose the PAW files, r²SCAN's shifts differed on average from those of all-electron PySCF, whose whole core relaxes, by 0.04 eV for N (1%; 8 molecules; 0.02 eV in the final-state part alone) and 0.18 eV for Si (7%; 6 molecules; 0.11 eV in the final-state part alone). In tests on a few insulators and semiconductors, a line moved by 0.03 eV on average and 0.16 at most with the holes twice as far apart, at the same coverage (21 holes, in PBEsol); by 0.03 eV on average and 0.10 at most with a thicker slab (9 holes, in PBEsol); by 0.01 eV on average and 0.08 at most with a finer k-mesh (15 holes, in PBEsol); by 0.03 eV on average and 0.13 at most with a cutoff of 600 eV and exact projectors (9 holes, in r²SCAN). Between our thin slabs of one compound, the distance of the substrate's own lines from each other varies by up to about 0.4 eV (0.7 in SrTiO₃). No shift of a surface species from a free molecule was checked against measurements, and such a one also has the error of the face's vacuum level. The lines are for this coverage, and include the field of the species in the other cells. In three PBEsol tests outside metals, a quarter of the coverage moved a line by 0.14 to 0.37 eV, or 14 to 27% of the species' change to the vacuum level. A line also depends on its structure: bonds 0.02 Å shorter moved one molecule's Hf 4f by 0.22 eV.", "substrate": {"about": "Its own lines are of a hole on one atom near the clean slab's middle, which is only 4 Å under its outermost atoms, moved by their initial-state shifts to the mean of that element's atoms there.", "binding_energy_eV": {"Si 2p3/2": {"r²SCAN": 104.67, "HSE06": 104.68, "PBEsol": 104.55}, "N 1s": {"r²SCAN": 400.42, "HSE06": 400.44, "PBEsol": 400.55}}, "standard_deviation_of_those_atoms'_levels_in_r²SCAN_eV": {"Si": 0.05, "N": 0.1}, "electronic_permittivity_in_the_slab's_middle_in_r²SCAN": 4.1, "change_of_the_vacuum_level_from_the_clean_face's_in_r²SCAN_eV": 0.17}, "lines": [{"line": "N 1s", "atom": "N1", "which_is": "N in NH, bonded to H, and to N of the surface", "atoms_like_it_with_itself": 1, "bond_lengths_ang": {"H": [1.02], "surface N": [1.35]}, "hydrogen_bonds": ["accepted from N, 2.11 Å from the H"], "height_over_the_clean_face's_outermost_heavy_atom_ang": 0.9, "rerun": "One of its first runs failed, stalled or didn't settle. So r²SCAN and HSE06 were run again from r²SCAN's own ground state, and those are the values here. PBEsol's correction for the images takes the new dipole too. At first r²SCAN gave 402.62 eV.", "doubt": "Its energy was slow to settle, probably as electrons drifted into a level that the hole pulls down. So every functional's value may include some or all of that transfer, and a measured line may be split, or lie higher. The atom has a moment, so its measured line is split by the hole's spin, and this is only about the mean of those parts.", "binding_energy_eV": {"r²SCAN": 402.55, "HSE06": 402.74, "PBEsol": 402.47}, "shifts": [{"from": "the substrate's own line", "eV": {"r²SCAN": 2.13, "HSE06": 2.31, "PBEsol": 1.92}, "initial-state_part_in_r²SCAN_eV": 1.81, "final-state_part_in_r²SCAN_eV": 0.32}, {"from": "free NH3's N bonded to 3 H", "eV": {"r²SCAN": -2.97, "HSE06": -2.78, "PBEsol": -3.05}, "initial-state_part_in_r²SCAN_eV": 0.09, "final-state_part_in_r²SCAN_eV": -3.06}], "in_r²SCAN": {"bader_charge_without_and_with_the_hole_e": [-0.55, -0.71], "species'_gain_of_bader_electrons_with_the_hole": 0.91, "moment_without_and_with_the_hole_muB": [0.45, 0.13], "correction_for_the_hole's_images_already_included_eV": 2.01}}, {"line": "N 1s", "atom": "N2", "which_is": "surface N bonded to H and Si, and to N of the species", "atoms_like_it_with_itself": 1, "bond_lengths_ang": {"H": [1.02], "Si": [1.76], "species N": [1.35]}, "height_over_the_clean_face's_outermost_heavy_atom_ang": 0.0, "binding_energy_eV": {"r²SCAN": 403.29, "HSE06": 403.33, "PBEsol": 403.38}, "shifts": [{"from": "the substrate's own line", "eV": {"r²SCAN": 2.88, "HSE06": 2.89, "PBEsol": 2.82}, "initial-state_part_in_r²SCAN_eV": 2.27, "final-state_part_in_r²SCAN_eV": 0.61}], "in_r²SCAN": {"bader_charge_without_and_with_the_hole_e": [-1.09, -1.07], "moment_without_and_with_the_hole_muB": [0.21, 0.1], "correction_for_the_hole's_images_already_included_eV": 2.05}}], "agreement_of_the_functionals": {"shifts_whose_sign_they_agree_on": 3, "shifts_whose_sign_they_disagree_on": 0, "their_mean_span": "0.24 eV, or 9% of the shifts' mean size"}, "clean_face's_top_atoms'_binding_energies_in_r²SCAN_eV": ["N bonded to 2 H and Si, 0.0 Å deep: 402.16", "N bonded to H and 2 Si, 1.5 Å deep: 400.95", "N bonded to 3 Si, 1.2 Å deep: 400.59", "N bonded to 3 Si, 2.9 Å deep: 400.64"], "structure": {"about": "In Å, with z along the outward normal. The atoms with lines are numbered, and the rest of the species and the slab's nearest atoms follow.", "cell_ang": [[13.158, 0.0, 0.0], [-6.579, 11.395, 0.0], [0.0, 0.0, 20.0]], "atoms": ["N1 0.00 0.00 0.00", "N2 0.19 1.04 -0.85", "H -0.70 0.30 0.68", "H -0.45 1.82 -0.77", "Si 1.15 0.94 -2.32", "H -0.55 -1.28 -1.58", "N 2.17 -0.41 -2.15", "N 2.13 2.33 -2.37", "H -2.47 1.42 -1.69", "N -2.03 2.05 -2.36", "N 0.19 1.01 -3.76", "H 1.88 -2.25 -0.04", "N -0.17 -1.79 -2.38", "H 2.88 2.29 -1.68", "H 1.77 3.83 -0.72", "H -1.29 -2.92 -0.68", "Si -1.53 1.18 -3.75", "Si 1.52 -2.00 -2.28", "N 2.07 -2.81 -0.86"]}, "run_times": ["the ground state of a slab in VASP, in PBEsol and then r²SCAN and then HSE06, with its answer to a field (160 atoms): 2,593 s on 16 vCPUs (Intel Xeon).", "a core hole of a slab in VASP, in PBEsol and then r²SCAN and then HSE06, 2 runs (160 atoms): 1,734 to 2,645 s each on 16 vCPUs (AMD EPYC).", "a core hole of a slab in VASP, in r²SCAN and then HSE06 (160 atoms): 1,880 s on 16 vCPUs (AMD EPYC)."]}